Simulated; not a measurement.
{"formula": "CaAuF6", "space_group": "P-1", "property": "orbital make-up of the electronic states", "method": {"name": "r²SCAN, with Löwdin's projections of the states", "program": "our DFT code", "known_error": "In our tests on 61 crystals, our DFT code and VASP agreed within 0.05 eV on a centre and 1 point on a share nine times in ten, but another choice of orbitals often changes a share by 10 to 60% of itself, and typically moves a centre by 0.1 eV, or by 0.3 for an early metal's d and 0.7 for a metal's p."}, "notes": ["Our DFT code projects the states on free atoms' orbitals, made orthogonal by Löwdin's method, and our own script averages over energy, so counts and shares are approximate.", "A shell's centre is the mean energy of the middle 80% of its filled states, over all its element's atoms, and its marks are the means around their 10% and 90% points. Its count includes its share of the bonds, so a formally empty shell has one too.", "What a shell has below the lowest energy that is counted, as in the 2s bands of N, O and F, is left out, so its count can be short.", "Energies are from the valence-band top, and states are counted down to −12 eV. A shell may have gaps between its marks, so its centre is a mean and needn't be a level. Weight in a distant band can pull a mark far out, and the centre too.", "The shares of the highest filled and the lowest empty state are means over any states that are degenerate with them. Those within 0.3 eV can differ, since a flatter band nearby can outweigh that state.", "The rest of the states lies in shells that aren't named, such as most elements' outer s, or in no orbital, as between the atoms. Most metals' empty p shells aren't projected on, so their neighbours' counts and shares take in part of that weight.", "The empty d shell of Ca is projected on for the shares, and not for the counts.", "The d shell of Ca is wide enough to take in part of the neighbours' states, so its weight in the filled states can be too high.", "These states are calculated without spin–orbit coupling, which would split Au 5d.", "The remaining notes are on the crystal's structure and ground state.", "r²SCAN can choose the wrong magnetic order, or give one to a crystal that really has none."], "caution": "The crystal's structure or ground state is in some doubt; see the notes after the results.", "structure": {"cell": {"a": 4.227, "b": 5.304, "c": 5.658, "alpha": 74.63, "beta": 67.7, "gamma": 78.63}, "sites": [["Ca", "1a", 0, 0, 0], ["Au", "1h", 0.5, 0.5, 0.5], ["F", "2i", 0.1829, 0.2537, 0.5595], ["F", "2i", 0.1651, 0.6805, 0.7621], ["F", "2i", 0.4662, 0.7904, 0.1515]], "relaxed_in": "r²SCAN", "starting_structure": "a calculated one from the Alexandria database"}, "values": {"filled_shells": {"Au 5d": {"electrons_per_atom": 8.3, "centre_eV": -4.53, "lower_mark_eV": -7.0, "upper_mark_eV": -1.2}, "F 2p": {"electrons_per_atom": 5.6, "centre_eV": -3.08, "lower_mark_eV": -5.8, "upper_mark_eV": -1.6}}, "shares_within_0.3_eV_of_the_valence_band_top_percent": {"F 2p": 57, "Au 5d": 38, "Ca 3d": 1, "the rest": 4}, "shares_within_0.3_eV_of_the_conduction_band_bottom_percent": {"F 2p": 53, "Au 5d": 42, "Ca 3d": 1, "the rest": 3}, "shares_of_the_highest_filled_state_percent": {"F 2p": 60, "Au 5d": 36, "the rest": 3}, "shares_of_the_lowest_empty_state_percent": {"F 2p": 51, "Au 5d": 43, "Ca 3d": 1, "the rest": 4}}, "ground_state": {"method": "r²SCAN", "program": "our DFT code", "energy_above_hull_meV_per_atom": 67, "magnetic_order": "antiferromagnetic"}, "notes_on_the_results": {"notes": ["The remaining notes are on the crystal's structure and ground state.", "Without a U, the gap in r²SCAN of a compound with moments on an open d shell can be several times too narrow."]}, "run_times": {"this_property": ["Our DFT code, r²SCAN single point with density of states, 2 runs (16 atoms, 90 k-points, 924-point k-mesh for the density of states, spin-polarised): 49 to 56 s each on 16 vCPUs (AMD EPYC).", "Of these, the runs added for the analysis of the shells (methods run: r²SCAN) used 13 vCPU-minutes.", "Of these, the runs added for the analysis of the band edges (methods run: r²SCAN) used 15 vCPU-minutes.", "A calculation may also rest on runs that weren't added for it."]}}